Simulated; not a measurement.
{"formula": "CdSnSbAs", "space_group": "I2_12_12_1", "property": "dielectric response", "method": {"name": "r²SCAN perturbation theory for the field, and r²SCAN+rVV10 finite displacements for the vibrations, at 0 K", "program": "dft", "known_error": "In our tests against measurements, in r²SCAN, electronic permittivities were typically 5% off (81 crystals)."}, "notes": ["HSE06, or a U, can also open a gap in a crystal that is really a metal, and an insulator's response then doesn't apply to it."], "caution": "The crystal's structure or ground state is in some doubt; see the notes after the results.", "values": {"static_permittivity": null, "electronic_permittivity": null, "ionic_permittivity": null, "refractive_index": null, "principal_refractive_indices": null, "birefringence": null, "reflectance_below_the_gap": null, "electronic_polarisability_Å3_per_formula_unit": null, "static_permittivity_tensor": null, "electronic_permittivity_tensor": null, "born_charges_e": null, "infrared_active_frequencies_cm-1": null, "permittivity_that_each_adds": null, "other_optical_frequencies_cm-1": null, "highest_polar_longitudinal_frequency_cm-1": null}, "structure": {"cell": {"a": 6.282, "b": 6.355, "c": 12.459}, "sites": [["Cd", "4c", 0, 0.25, 0.1119], ["Sn", "4c", 0, 0.25, 0.619], ["Sb", "4a", 0.758, 0, 0.25], ["As", "4b", 0.25, 0.9909, 0]], "relaxed_in": "r²SCAN+rVV10", "starting_structure": "a calculated one from the Open Quantum Materials Database"}, "ground_state": {"method": "r²SCAN+rVV10", "program": "dft", "energy_above_hull_meV_per_atom": 21, "magnetic_order": "none"}, "notes_on_the_results": {"notes": ["No permittivity is given. In r²SCAN+rVV10 the crystal has no gap, so it screens a steady field completely.", "The crystal has no gap in r²SCAN+rVV10, and a separate run found one of 0.11 eV in HSE06. Band gap in HSE06, with spin–orbit coupling: none, or under 0.05 eV, against 0.11 eV without it.", "The remaining notes are on the crystal's structure and ground state.", "The ground state's bands, in r²SCAN+rVV10, touch or overlap only slightly, and that functional can close a real gap."]}}